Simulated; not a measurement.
{"formula": "Ba2ScTaO6", "space_group": "Fm-3m", "property": "point defect", "of": {"defect": "N on O's site"}, "method": {"name": "r²SCAN supercell at one k-point, searched from several starting structures in PBEsol, relaxed in VASP, given its energies by single points in our DFT code, corrected for its size, and set against HSE06's band edges", "program": "VASP 6.6.1 for the supercells' structures, with our DFT code for their energies, our DFT code for the band edges and the permittivity, and pydefect 0.10.1 for the correction", "known_error": "Twenty-four acceptors' levels were 0.26 eV from measured ones on average, and mostly too deep; formation energies were 0.5 eV off for Schottky and Frenkel pairs, nearly all in halides, and a like calculation of neutral oxygen vacancies was 0.8 eV off. All those tests but the oxygen vacancies' had VASP's energies for the supercells, and not our DFT code's. The cells weren't relaxed again in our DFT code, which would usually change the energies only slightly. A capture's relaxation and emission peak are more sensitive to that."}, "notes": ["Charges from +1 to −1 were calculated, in a supercell of 60 atoms whose images lie 10.1 Å apart. There, at one mean-value k-point, away from Γ, VASP relaxed ten defect structures with PBEsol, and then, with r²SCAN, the best at each charge that the defect held. A relaxation stops, often at its first step in the second functional, once it is predicted to gain under 4 meV more in the first or 8 meV in the second, and that gain is counted. One that runs out of steps may have up to 50 meV left. The size correction (after Kumagai and Oba) uses a static permittivity of 38.", "Each charge's spin was chosen at a k-point that splits degenerate levels, and in PBEsol unless another came close there, so a higher one may be the true one. Only the nearest neighbours are listed, so longer bonds may be left out. In such a compound of Ta, HSE06's gap may be too wide as well as too narrow, and the levels' depths err with it. The edges' error also passes into the formation energies of charged states, and of those with a shallow or localised carrier.", "The remaining notes are on the crystal's structure and ground state.", "In a wide-gap oxide of Ti, V, Nb, Ta, Mo or W, the gap in r²SCAN is typically 0 to 15% below the measured edge of absorption, by our tests."], "structure": {"cell": {"a": 8.237}, "sites": [["Ba", "8c", 0.25, 0.25, 0.25], ["Sc", "4a", 0, 0, 0], ["Ta", "4b", 0.5, 0.5, 0.5], ["O", "24e", 0.2574, 0, 0]], "relaxed_in": "r²SCAN", "starting_structure": "a calculated one from the Materials Project"}, "values": {"host_band_gap_eV": 4.66, "stable_charges": [1, 0, -1], "transition_levels": [{"charges": "+1/0", "above_valence_band_eV": 1.47, "below_conduction_band_eV": 3.19}, {"charges": "0/-1", "above_valence_band_eV": 1.84, "below_conduction_band_eV": 2.82}], "formation_energy_with_fermi_level_at_valence_band_top_eV": {"+1": 0.53, "0": 2.0, "-1": 3.85}, "formation_energy_with_fermi_level_in_mid_gap_eV": 1.52, "growth_for_these_energies": {"favours_the_defect": "most", "chemical_potentials_from_elements_at_0_K_eV": {"N": -1.03, "O": -4.47}, "in_equilibrium_with": ["N₂ gas at 1000 K and 1 bar", "solid ScN from the Materials Project", "solid Ba₂TaN₃ from the Materials Project"]}, "unpaired_electrons": {"+1": 2, "0": 1, "-1": 0}, "capture_of_a_carrier": {"charge_before": 0, "captures": "electron", "zero_phonon_line_eV": 2.82, "relaxation_energy_eV": null, "mean_phonon_energy_meV": null, "huang_rhys_factor": null, "classical_barrier_to_nonradiative_capture_eV": null, "emission_peak_if_radiative_eV": null, "emission_width_at_300_K_eV": null}}, "ground_state": {"method": "r²SCAN", "program": "our DFT code", "energy_above_hull_meV_per_atom": 0, "magnetic_order": "none"}, "notes_on_the_results": {"notes": ["Aligned by the mean electrostatic potential, HSE06's valence-band top lies 0.72 eV below r²SCAN's, and its conduction-band bottom 0.35 eV above r²SCAN's, whose gap is 3.59 eV with the supercell's settings. These values leave out spin–orbit coupling, which narrows the ground state's gap by 0.07 eV. Unless it is said below, a deep level stays put while those edges move, so its depth changes by that edge's shift.", "The formation energies and levels are from single points in our DFT code with r²SCAN, at the same k-point, on the structures that VASP relaxed: the perfect cell's and the defect's at charges of +1, 0 and −1. The elements' energies are our DFT code's too, as the chemical potentials are. The structures, the spins, the orbitals that decide which states count and the relaxation that follows a capture are VASP's. So are r²SCAN's own gap and band edges above.", "At a charge of −1, it has 1 Ta at 1.90 Å and 1 Sc at 2.11 Å, where O had 1 Ta at 2.00 Å and 1 Sc at 2.12 Å. At a charge of 0, with one unpaired electron and 67% of the atoms' spin on one N, it has 1 Ta at 2.05 Å, 1 Sc at 2.17 Å and 4 Ba at 2.94 Å, where O had 1 Ta at 2.00 Å, 1 Sc at 2.12 Å and 4 Ba at 2.91 Å. At a charge of +1, with two unpaired electrons and 67% of the atoms' spin on one N, it has 1 Ta at 2.16 Å, 1 Sc at 2.22 Å and 4 Ba at 2.97 Å, where O had 1 Ta at 2.00 Å, 1 Sc at 2.12 Å and 4 Ba at 2.91 Å.", "At a charge of 0 the defect can capture an electron from the conduction-band bottom, which frees 2.82 eV. The energy that the atoms then give to phonons is too sensitive to the small forces that were left on the initial structure, so it isn't given, and nor is what follows from it. Any error in HSE06's gap passes into these energies.", "N₂ and O₂ are taken as no richer than at 1000 K and 1 bar, and all else is at 0 K. With the Fermi level less than 0.81 eV below the conduction-band bottom its energy is below zero, so it would form until it had pushed the Fermi level back."]}, "run_times": {"this_property": ["Our DFT code, HSE06 single point (10 atoms, 4×4×4 k-mesh): 11 s on 16 vCPUs (AMD EPYC).", "Our DFT code, r²SCAN single point with band energies (10 atoms, 5×5×5 k-mesh, bands at 4 k-points): 7 s on 4 vCPUs (AMD EPYC).", "Our DFT code, r²SCAN DFPT Γ-point phonons, permittivity and Born charges with their ground state (10 atoms, 4×4×4 k-mesh, further k-points of its own for the field's response): 33 s on 4 vCPUs (AMD EPYC).", "pydefect, finite-size charge corrections, 11 runs: 2 to 4 s each on 4 vCPUs (Intel Xeon), summing to 33 s.", "Our DFT code, r²SCAN single point, 4 runs (60 atoms, 1 k-point): from 6 s to 1.9 min (spin-polarised, charged cell) on 4 vCPUs (Intel Xeon), summing to 4.9 min.", "Its runs, timed or not, include those on the perfect crystal, and any on an element, but not those behind its hull of competing phases."]}}